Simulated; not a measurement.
{"formula": "WCl4", "space_group": "C2/m", "property": "relaxed structure and ground state", "method": {"name": "r²SCAN0", "program": "dft", "in_general": "The crystal is relaxed with density functional theory in a plane-wave PAW code, using r²SCAN0, a hybrid of r²SCAN with a quarter of exact exchange, with spin. DFT starts from a learned potential's guess (PET-MAD or PET-OMat) where that lies near the starting structure, and from the starting structure too where the guess goes far. A few collinear magnetic orders are tried wherever a moment survives, and the relaxation keeps the starting symmetry unless such an order lowers it. All this is at 0 K, for perfectly ordered crystals, without zero-point energy, spin–orbit coupling, a Hubbard U or long-range dispersion forces. Here r²SCAN relaxes each crystal first and searches its magnetic orders. r²SCAN0 then relaxes it again on a coarser k-mesh, and its energy is corrected to the usual mesh by the change that r²SCAN shows between the two. In HSE06, where we tested it, that leaves an error of about 2 meV per atom in an insulator, and up to 20 in a metal. Where both functionals give a crystal no moments and a gap of over 0.15 eV, and r²SCAN shows that the coarser mesh displaces its structure, that is corrected in the same way.", "caveats": ["Here k is in the reciprocal axes of the conventional cell. r²SCAN0 is meant for wide gaps. In our tests, those that it put under 5 eV were 0.8 eV too wide on average."]}, "values": {"volume_Å3_per_atom": 24.82, "density_g_per_cm3": 4.36, "formation_energy_eV_per_atom": -1.009, "band_gap_eV": 2.18, "least_direct_gap_eV": 2.29, "magnetic_order": "none"}, "structure": {"cell": {"a": 12.259, "b": 6.427, "c": 8.292, "beta": 130.55}, "sites": [["W", "4g", 0, 0.2016, 0], ["Cl", "4i", 0.2092, 0, 0.1821], ["Cl", "4i", 0.3263, 0, 0.8487], ["Cl", "8j", 0.0198, 0.2383, 0.2914]], "relaxed_in": "r²SCAN0", "starting_structure": "a calculated one from the Materials Project", "before_relaxation": {"space_group": "C2/m", "cell": {"a": 12.186, "b": 6.467, "c": 8.289, "beta": 130.82}, "sites": [["W", "4g", 0, 0.2036, 0], ["Cl", "4i", 0.212, 0, 0.1833], ["Cl", "4i", 0.3233, 0, 0.8472], ["Cl", "8j", 0.0216, 0.2383, 0.295]]}}, "notes_on_the_results": {"notes": ["Relaxed WCl₄: space group C2/m, 10 atoms in the primitive cell, 24.82 Å³ per atom, 4.36 g/cm³", "Neighbours: W has 6 Cl (2 at 2.28, 2 at 2.35 and 2 at 2.51 Å) and 1 W at 2.59 Å [WCl₆ octahedron, uneven bonds, angles 80 to 113°]. Cl1 has 2 W at 2.35 Å (67° apart). Cl2 has 2 W at 2.51 Å (100° apart). Cl3 has 1 W at 2.28 Å.", "The strongest bonds, judged by their lengths, form chains, and the shortest contact between those is Cl–Cl at 3.70 Å.", "Formation energy: −1.009 eV per atom, from bcc W (space group Im-3m) and Cl₂ molecules.", "Magnetism: no moments. No lower state with moments came from a search in r²SCAN, or from a start with high spins in r²SCAN0.", "r²SCAN had relaxed the crystal to 24.79 Å³ per atom.", "Band gap (r²SCAN0): 2.18 eV, indirect, from a point near k = (0, 0.66, 0) to the zone-boundary point k = (1, 0, −0.5). The least direct gap is 2.29 eV, at a point near k = (0, 0.66, 0). On this structure r²SCAN's gap is 0.54 eV, and its least direct gap is 0.61 eV. Here k is in the reciprocal axes of the conventional cell. r²SCAN0 is meant for wide gaps. In our tests, those that it put under 5 eV were 0.8 eV too wide on average."]}, "run_times": {"this_calculation": ["r²SCAN single point, 6 runs (10 atoms): from 7 s (45 k-points, light settings) to 23 s (45 k-points, spin-polarised) on 4 vCPUs (AMD EPYC), summing to 83 s.", "r²SCAN relaxation, 2 runs (10 atoms): 12 s (144 k-points, 2 steps) and 35 s (100 k-points, 11 steps) on 16 vCPUs (AMD EPYC).", "r²SCAN0 single point, 3 runs (10 atoms): from 19 s (45 k-points) to 49 s (45 k-points, spin-polarised) on 16 vCPUs, summing to 99 s.", "r²SCAN0 single point, 2 runs (10 atoms, 45 k-points): 89 s and 3.5 min (spin-polarised) on 16 vCPUs (AMD EPYC).", "PBEsol+U single point (10 atoms, 16 k-points, spin-polarised): 5 s on 4 vCPUs (AMD EPYC).", "PBEsol+U search for the lowest filling of the orbitals (10 atoms, 16 k-points, spin-polarised, light settings): 63 s on 4 vCPUs (AMD EPYC).", "PBEsol+U single point, 3 runs (10 atoms, 16 k-points, spin-polarised): 8 to 48 s each on 4 vCPUs (AMD EPYC), summing to 65 s.", "r²SCAN0 relaxation (10 atoms, 45 k-points, 7 steps): 1.7 min on 16 vCPUs (AMD EPYC).", "r²SCAN single point with band energies (10 atoms, 100 k-points, bands at 172 k-points): 18 s on 16 vCPUs (AMD EPYC).", "r²SCAN single point with band energies, 2 runs (10 atoms, 100 k-points): 11 s (bands at 54 k-points) and 13 s (bands at 14 k-points) on 4 vCPUs (AMD EPYC).", "r²SCAN0 single point with band energies (10 atoms, 75 k-points, bands at 5 k-points): 56 s on 16 vCPUs (AMD EPYC).", "Together these used 3.0 vCPU-hours."]}}